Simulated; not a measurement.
{"formula": "Eu3Al2As4", "space_group": "C2/c", "property": "relaxed structure and formation energy", "method": {"name": "r²SCAN+rVV10", "program": "dft", "known_error": "On compounds with a large volume per atom in our tests, it missed measured formation enthalpies by 0.06 eV per atom and volumes by 1.7% on average. Its competing phases and elements may have used one too. Put on one zero, their energies agreed within 0.13 meV per atom in nine of ten, but about one magnetic run in fifty ended in another state."}, "notes": ["A learned potential took the relaxation's first steps, and DFT finished it. No distortion of lower symmetry was looked for, except any that an order of spins or orbitals brings, so the crystal may be unstable against one.", "The hull is built from a list of measured and predicted phases of these elements, in the same method. Most of those were relaxed by a learned potential and then loosely by DFT, which in a few left the potential's cell as it was.", "A label such as Eu1 counts that element's sites, in the structure's order.", "r²SCAN can make the volume of a compound of divalent Eu 5% too small."], "caution": "Some of these results are doubtful; see the notes after them.", "structure": {"cell": {"a": 13.251, "b": 10.296, "c": 6.667, "beta": 90.59}, "sites": [["Eu", "4e", 0, 0.0983, 0.25], ["Eu", "8f", 0.1204, 0.3722, 0.9689], ["Al", "8f", 0.2049, 0.1243, 0.5849], ["As", "8f", 0.1131, 0.3267, 0.4749], ["As", "8f", 0.1569, 0.0857, 0.9339]], "relaxed_in": "r²SCAN+rVV10", "before_relaxation": {"source": "a calculated one from the Materials Project", "space_group": "C2/c", "cell": {"a": 13.343, "b": 10.345, "c": 6.73, "beta": 90.26}, "sites": [["Eu", "4e", 0, 0.0985, 0.25], ["Eu", "8f", 0.1212, 0.372, 0.9667], ["Al", "8f", 0.2047, 0.1241, 0.5845], ["As", "8f", 0.1143, 0.326, 0.4742], ["As", "8f", 0.1574, 0.0847, 0.9315]]}}, "values": {"formation_energy_eV_per_atom": -1.161, "energy_above_hull_meV_per_atom": 0, "cohesive_energy_eV_per_atom": 4.15, "band_gap_eV": 0.0, "states_at_fermi_level_per_eV_per_atom": 0.05, "unenhanced_sommerfeld_coefficient_mJ_per_K2_per_mol_of_atoms": 0.11, "density_g_per_cm3": 5.91, "volume_Å3_per_atom": 25.27, "magnetic_order": "ferromagnetic", "kind_of_order_is_decided_in_this_method": true, "net_moment_μB_per_formula_unit": 21.0, "dimensions_of_bonding": 3, "is_polar": false, "nearest_neighbours_Å": {"Al–As": 2.45, "Eu–As": 2.98}, "neighbours": {"Eu1": "6 As (2 at 2.98, 2 at 3.06 and 2 at 3.16 Å), 4 Al (2 at 3.51 and 2 at 3.73 Å) and 2 Eu at 3.75 Å [EuAs₆ octahedron, angles 77 to 104°]", "Eu2": "6 As at 3.00 to 3.41 Å, 3 Al (1 at 3.50, 1 at 3.75 and 1 at 3.79 Å) and 1 Eu at 3.75 Å [EuAs₆ octahedron, uneven bonds, angles 78 to 104°]", "Al": "4 As at 2.45 to 2.52 Å, 1 Al at 3.07 Å and 2 Eu at 3.50 and 3.51 Å [AlAs₄ tetrahedron, angles 100 to 119°]", "As1": "2 Al at 2.50 and 2.52 Å (76° apart) and 5 Eu at 3.10 to 3.41 Å", "As2": "2 Al at 2.45 and 2.47 Å (117° apart) and 4 Eu at 2.98 to 3.06 Å"}, "lowest_mixture_of_other_formulas": [{"formula": "Eu3AlAs3", "space_group": "Pnma", "share_of_atoms": 0.778, "formation_energy_eV_per_atom": -1.283, "structure_is_by_analogy": true}, {"formula": "AlAs", "space_group": "F-43m", "share_of_atoms": 0.222, "formation_energy_eV_per_atom": -0.608, "structure_is_from": "the Materials Project"}], "energy_above_that_mixture_meV_per_atom": -28}, "measured": ["Measured: density 5.718 g/cm³ (monoclinic, single crystal, 200 K, from X-ray cell)."], "notes_on_the_results": {"notes": ["The states at the Fermi level are averaged over about 0.1 eV. Its bands overlap so little that this average may be what gives it most of them, so they and the Sommerfeld coefficient are only rough.", "Through its 6 As, Eu1 shares faces with 2 Eu, edges with 2 Eu and 4 Al, and corners with 10 Eu (Eu–As–Eu 122 to 146°) and 4 Al. Through its 6 As, Eu2 shares a face with 1 Eu, edges with 6 Eu and 3 Al, and corners with 7 Eu (Eu–As–Eu 122 to 164°) and 6 Al. Through its 4 As, Al shares edges with 5 Eu and 1 Al, and corners with 8 Eu and 2 Al (Al–As–Al 117°).", "The formation energy is relative to distorted bcc Eu (antiferromagnetic in r²SCAN+rVV10), fcc Al and grey As.", "Another structure of this formula, one built by analogy with a form of Ba₃Al₂As₄, in space group Pnma, lies 10 meV per atom above the crystal.", "The relaxed crystal is itself among the listed phases, one from the Materials Project, and the Materials Project or the COD lists a sample in its space group.", "Any gap is under 0.05 eV, as the valence and conduction bands touch or nearly do. r²SCAN puts europium's filled 4f states too high, which often closes a gap, and then makes its magnetic order unreliable. In that functional the crystal's electrons nearly fill whole bands, so the real one may well be a semiconductor.", "r²SCAN+rVV10 can choose the wrong magnetic order in a metal."]}, "run_times": {"relaxation_and_ground_state": ["r²SCAN+rVV10 single point, 14 runs (spin-polarised): from 14 s (18 atoms, 24 k-points) to 70 s (36 atoms, 96 k-points) on 16 vCPUs (AMD EPYC), summing to 8.3 min.", "r²SCAN+rVV10 relaxation (18 atoms, 90 k-points, spin-polarised, 5 steps): 42 s on 16 vCPUs (AMD EPYC).", "r²SCAN+rVV10 single point with band energies, 4 runs (18 atoms, 192 k-points, spin-polarised): from 44 s (bands at 15 k-points) to 93 s (bands at 154 k-points) on 16 vCPUs (AMD EPYC), summing to 3.9 min.", "Together these used 3.4 vCPU-hours."]}}